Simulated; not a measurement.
{"property": "core-level binding energies and their shifts (XPS)", "surface": "bare TiN(100)", "species": "What this step leaves on the surface.", "step": "Further dissociation, on bare TiN(100): first InMe₃ dissociates at its bond to Me; and in this step the fragment gives Me to the face", "equation": "InMe₂* → InMe* + Me*", "notation": "A star marks what is bound to the surface. Me is methyl.", "molecules": ["InMe₃, trimethylindium (TMIn)"], "structure_from": "r²SCAN+rVV10 in our DFT code relaxed it, after a search with a learned potential. In that functional the step's energy is +0.08 eV, where a negative one is downhill. That doesn't show that the step occurs, and the product may have lower forms.", "series": ["Core levels after a step on several surfaces: first InMe₃ dissociates at its bond to Me; and in this step the fragment gives Me to the face, changing the surface", "Core levels after a step on bare TiN(100): first MMe₃ dissociates at its bond to Me; and in this step the fragment gives Me to the face, changing the central atom M", "Core levels after a step on bare TiN(100): InMe₃ loses one Me after another, the first as it arrives from the gas, changing the number of ligands already lost"], "slab": "The slab was cut from the bulk crystal, with 4 atomic layers. The lowest 2 are held at the bulk's places. Here its cell has 52 Ti, 52 N, In, 3 C and 9 H in all, on 1.16 nm², which makes 0.86 of the added species per nm².", "definition": "A binding energy is the energy that takes one electron out of that atom's core shell, with the other electrons relaxed and the nuclei held, as in the main line of an X-ray photoelectron spectrum (XPS). It counts from the Fermi level. For a shift from a gas, the clean face's work function is added. A shift is this line less the other, so that a positive one is a higher binding energy. Its initial-state part is the change in the depth of the shell's Kohn–Sham level without a hole, and its final-state part is the rest, which is negative where the hole is better screened. Satellites, multiplets and vibrations are left out.", "method": "Plane-wave PAW DFT in VASP 6.6.1, in r²SCAN, RPBE and PBEsol, all on that one structure, with a cutoff of 450 eV, real-space projectors, Gaussian smearing of 0.15 eV, a Γ-centred 3×3 mesh, and the Coulomb kernel cut off across the vacuum. The PAW files are Ti_sv, N_GW, In_d, C and H. Each energy is the difference of two self-consistent total energies, with and without the hole (ΔSCF). The hole is spherical and has no spin, and the rest of the core is frozen. The runs have no spin. The electron goes to the Fermi level. Our own classical correction, for a charge and its mirror image with the calculated dipole, takes out the repulsion of the hole's periodic images. Charges are Bader's, from critic2, and count the hole's own. They're only a rough guide to a shift, since a hole makes its atom's basin swell, and the border between two atoms of one element moves easily. So a species' gain of Bader electrons overstates what the hole draws from the slab, most of all where its atom is bonded to the surface. A bond here is a distance within about 0.4 Å of the sum of two covalent radii.", "scale": "The calculation gives only differences, so each functional is made to match one measured line of each element, which no shift depends on: In 3d5/2 at 443.9 eV from the Fermi level in indium (as given by the X-Ray Data Booklet); C 1s at 290.84 eV in CH4 gas (as given by Wang and Chong, 2025); Ti 2p3/2 at 453.8 eV from the Fermi level in titanium (as given by the X-Ray Data Booklet); N 1s at 405.52 eV in NH3 gas (as given by Jana and Herbert, 2023).", "known_errors": "Our lab check was on faces of metals, clean and with atoms or small molecules. r²SCAN missed 19 measured shifts of the substrate's own top atoms by 0.07 eV on average, or 20% of their mean size (RPBE by 0.06 eV and PBEsol by 0.06 eV), and by 0.1 at most, and had the right sign in 15 of the 15 of 0.2 eV or more. It missed 34 binding energies by 0.20 eV on average, or 0.05% (RPBE by 0.26 eV and PBEsol by 0.27 eV), and by 0.7 at most. In a change of those from one species or surface to another it missed by 0.29 eV, or 23% of the changes' mean size. That met our own marks. It had no case like this one, with such a species on this sort of substrate, so these values' errors may be larger. The scale of In and Ti is set in a metallic crystal, and carries over to other materials less well. On such scales r²SCAN's binding energies of gases were off from measurements by -0.1 to +0.1 eV for Sn, -1.2 to -0.3 eV for Ti, -1.1 to -0.3 eV for Cr, +0.3 to +0.4 eV for Fe and +0.2 to +0.9 eV for Co (at most 0.3%), and no other element was tested. A distance between such a line and another element's has that error too, and shifts between like compounds should be surer. On the molecules by which we chose the PAW files, r²SCAN's shifts differed on average from those of all-electron PySCF, whose whole core relaxes, by 0.04 eV for In (2%; 3 molecules; 0.08 eV in the final-state part alone), 0.05 eV for C (1%; 10 molecules; 0.03 eV in the final-state part alone), 0.09 eV for Ti (3%; 3 molecules; 0.10 eV in the final-state part alone) and 0.04 eV for N (1%; 8 molecules; 0.02 eV in the final-state part alone). In tests on Al, Cu or Ru, a line moved by 0.02 eV on average and 0.07 at most with the holes twice as far apart, at the same coverage (6 holes, in PBEsol); by 0.01 eV on average and 0.02 at most with a finer k-mesh (6 holes, in PBEsol); by 0.04 eV on average and 0.14 at most with a cutoff of 600 eV and exact projectors (6 holes, in r²SCAN). At the top of a tall species the holes' distance moved one by 0.11 eV. No thicker slab of a metal was tested. No shift of a surface species from a free molecule was checked against measurements, and such a one also has the error of the face's vacuum level. The lines are for this coverage, and include the field of the species in the other cells. In three PBEsol tests outside metals, a quarter of the coverage moved a line by 0.14 to 0.37 eV, or 14 to 27% of the species' change to the vacuum level. A line also depends on its structure: bonds 0.02 Å shorter moved one molecule's Hf 4f by 0.22 eV.", "doubts_on_the_structure": ["The program warned of the electronic state or energy of the path's end (density in vacuum)."], "substrate": {"about": "Its own lines are of a hole in a supercell of 128 atoms of the bulk crystal, at the slab's calculated lattice. The scales' crystals have lattices of their own, so even a pure metal's line can differ a little from the one that sets its scale.", "binding_energy_eV": {"Ti 2p3/2": {"r²SCAN": 454.73, "RPBE": 454.75, "PBEsol": 454.76}, "N 1s": {"r²SCAN": 397.22, "RPBE": 397.22, "PBEsol": 397.43}}, "clean_face's_work_function_eV": {"r²SCAN": 2.71, "RPBE": 2.63, "PBEsol": 2.91}, "work_function_with_the_species_in_r²SCAN_eV": 3.46}, "lines": [{"line": "In 3d5/2", "atom": "In1", "which_is": "In in CH3In, bonded to C, and to 2 Ti of the surface", "atoms_like_it_with_itself": 1, "bond_lengths_ang": {"C": [2.25], "surface Ti": [2.81, 3.14]}, "height_over_the_clean_face's_outermost_heavy_atom_ang": 2.4, "binding_energy_eV": {"r²SCAN": 444.53, "RPBE": 444.49, "PBEsol": 444.47}, "shifts": [{"from": "free InMe3's In bonded to 3 C", "eV": {"r²SCAN": -3.25, "RPBE": -3.28, "PBEsol": -3.12}, "initial-state_part_in_r²SCAN_eV": -0.36, "final-state_part_in_r²SCAN_eV": -2.89}], "in_r²SCAN": {"bader_charge_without_and_with_the_hole_e": [0.53, 0.62], "species'_gain_of_bader_electrons_with_the_hole": 0.89, "correction_for_the_hole's_images_already_included_eV": 0.0}}, {"line": "C 1s", "atom": "C2", "which_is": "C in CH3, bonded to 3 H, and to Ti of the surface", "atoms_like_it_with_itself": 2, "bond_lengths_ang": {"H": [1.1, 1.1, 1.1], "surface Ti": [2.16]}, "height_over_the_clean_face's_outermost_heavy_atom_ang": 2.3, "binding_energy_eV": {"r²SCAN": 283.12, "RPBE": 283.1, "PBEsol": 283.1}, "shifts": [{"from": "free InMe3's C bonded to 3 H and In", "eV": {"r²SCAN": -3.52, "RPBE": -3.6, "PBEsol": -3.47}, "initial-state_part_in_r²SCAN_eV": -1.38, "final-state_part_in_r²SCAN_eV": -2.14}], "in_r²SCAN": {"bader_charge_without_and_with_the_hole_e": [-0.35, -1.2], "species'_gain_of_bader_electrons_with_the_hole": 0.59, "correction_for_the_hole's_images_already_included_eV": -0.03}}, {"line": "C 1s", "atom": "C3", "which_is": "C in CH3In, bonded to 3 H and In", "atoms_like_it_with_itself": 1, "bond_lengths_ang": {"H": [1.09, 1.09, 1.1], "In": [2.25]}, "height_over_the_clean_face's_outermost_heavy_atom_ang": 2.7, "binding_energy_eV": {"r²SCAN": 283.97, "RPBE": 283.92, "PBEsol": 283.95}, "shifts": [{"from": "free InMe3's C bonded to 3 H and In", "eV": {"r²SCAN": -2.68, "RPBE": -2.79, "PBEsol": -2.62}, "initial-state_part_in_r²SCAN_eV": -0.39, "final-state_part_in_r²SCAN_eV": -2.29}], "in_r²SCAN": {"bader_charge_without_and_with_the_hole_e": [-0.42, -1.21], "species'_gain_of_bader_electrons_with_the_hole": 0.56, "correction_for_the_hole's_images_already_included_eV": -0.03}}, {"line": "Ti 2p3/2", "atom": "Ti4", "which_is": "surface Ti bonded to 5 N, and to In of the species", "atoms_like_it_with_itself": 2, "bond_lengths_ang": {"N": [2.03, 2.07, 2.08, 2.17, 2.18], "species In": [2.81]}, "height_over_the_clean_face's_outermost_heavy_atom_ang": -0.1, "binding_energy_eV": {"r²SCAN": 454.71, "RPBE": 454.7, "PBEsol": 454.7}, "shifts": [{"from": "the substrate's own line", "eV": {"r²SCAN": -0.02, "RPBE": -0.05, "PBEsol": -0.06}, "initial-state_part_in_r²SCAN_eV": -0.02, "final-state_part_in_r²SCAN_eV": 0.0}], "in_r²SCAN": {"bader_charge_without_and_with_the_hole_e": [1.76, 1.38], "range_of_the_like_atoms'_initial-state_shifts_from_this_one_eV": [0.0, 0.18], "correction_for_the_hole's_images_already_included_eV": 0.0}}, {"line": "Ti 2p3/2", "atom": "Ti5", "which_is": "surface Ti bonded to 5 N, and to C of the species", "atoms_like_it_with_itself": 2, "bond_lengths_ang": {"N": [2.11, 2.11, 2.12, 2.14, 2.28], "species C": [2.16]}, "height_over_the_clean_face's_outermost_heavy_atom_ang": 0.1, "binding_energy_eV": {"r²SCAN": 455.17, "RPBE": 455.08, "PBEsol": 455.05}, "shifts": [{"from": "the substrate's own line", "eV": {"r²SCAN": 0.44, "RPBE": 0.32, "PBEsol": 0.29}, "initial-state_part_in_r²SCAN_eV": 0.4, "final-state_part_in_r²SCAN_eV": 0.04}], "in_r²SCAN": {"bader_charge_without_and_with_the_hole_e": [1.94, 1.55], "correction_for_the_hole's_images_already_included_eV": 0.0}}], "agreement_of_the_functionals": {"shifts_whose_sign_they_agree_on": 4, "shifts_whose_sign_they_disagree_on": 0, "other_shifts_within_0.1_eV_of_zero_in_one_or_more": 1, "their_mean_span": "0.13 eV, or 6% of the shifts' mean size"}, "clean_face's_top_atoms'_binding_energies_in_r²SCAN_eV": ["Ti bonded to 5 N, 0.2 Å deep: 454.80", "Ti bonded to 6 N, 2.2 Å deep: 454.55"], "structure": {"about": "In Å, with z along the outward normal. The atoms with lines are numbered, and the rest of the species and the slab's nearest atoms follow.", "cell_ang": [[10.77, 0.0, 0.0], [0.0, 10.77, 0.0], [0.0, 0.0, 21.0]], "atoms": ["In1 0.00 0.00 0.00", "C2 3.27 -0.84 -0.10", "C3 -0.92 -2.02 0.32", "Ti4 0.74 0.98 -2.52", "Ti5 -3.45 0.11 -2.27", "C -3.55 0.18 -0.11", "H -4.47 0.69 0.21", "H -2.71 0.75 0.34", "H -3.55 -0.81 0.34", "H 3.14 0.15 0.36", "H 4.25 -1.23 0.23", "H 2.51 -1.52 0.32", "H -1.40 -1.85 1.30", "H -1.73 -2.40 -0.32", "H -0.17 -2.80 0.43", "N 0.69 0.92 -4.56", "N 2.78 1.35 -2.43", "N 0.29 3.01 -2.43", "N -3.86 2.17 -2.44", "N -1.39 0.51 -2.40", "N -5.52 -0.32 -2.45", "N -3.05 -1.99 -2.43", "Ti 3.19 -0.75 -2.26", "N 1.11 -1.16 -2.41", "N -3.45 0.09 -4.54", "Ti -1.00 -1.61 -2.50", "N -0.55 -3.65 -2.43", "Ti 0.29 2.98 -4.57", "Ti 2.77 1.30 -4.56", "Ti 1.12 -1.13 -4.53", "Ti 2.36 3.43 -2.56", "Ti -2.63 -4.08 -2.57", "Ti -1.38 0.49 -4.53", "Ti -5.94 1.75 -2.55", "Ti -1.80 2.59 -2.55", "Ti -5.10 -2.39 -2.55", "N 3.60 -2.82 -2.43", "Ti -3.85 2.12 -4.57", "Ti -3.04 -1.94 -4.56"]}, "run_times": ["the ground state of a slab in VASP, in PBEsol and then RPBE and then r²SCAN (117 atoms): 2,707 s on 16 vCPUs (Intel Xeon).", "a core hole of a slab in VASP, in PBEsol and then RPBE and then r²SCAN, 5 runs (117 atoms): 2,257 to 4,186 s each on 16 vCPUs (AMD EPYC, Intel Xeon)."]}